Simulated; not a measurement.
{"formula": "KNa2BN2", "space_group": "I4/mmm", "property": "Seebeck coefficient against doping and temperature", "of": {"carriers": "holes"}, "method": {"name": "Boltzmann equation at a constant relaxation time, on r²SCAN's bands with spin–orbit coupling", "program": "The DFT code and BoltzTraP2 26.3.1", "known_error": "In our only tests with gaps over 1 eV in r²SCAN, on three oxides and TiCoSb, whose gaps reach 2.2 eV, it fell short of all 14 measured coefficients, typically by a third."}, "notes": ["BoltzTraP2 interpolated the bands from 161 k-points that symmetry leaves distinct, and misses further points near the edges by about 1 meV.", "Each mass is that of one parabolic band with as many holes and the same conductivity or Seebeck coefficient.", "The values without an axis are for grains of all orientations side by side.", "While one sign of carrier conducts, the coefficient depends on how the relaxation time changes with energy, and not on its length. The second set of values has scattering in proportion to the density of states, which in doped crystals missed measurements by more, nearly always falling short, and sometimes had the wrong sign.", "Doping only moves the Fermi level in the static crystal's bands, which is crude at 10²¹ per cm³. Phonon drag and polarons are left out, and whether the crystal can be so doped or so heated isn't calculated.", "The remaining notes are on the crystal's structure and ground state.", "The gap in r²SCAN is typically 20 to 30% too narrow, by our tests."], "caution": "Some of these results are doubtful; see the notes after them.", "structure": {"cell": {"a": 4.206, "c": 10.272}, "sites": [["K", "2a", 0, 0, 0], ["Na", "4d", 0, 0.5, 0.25], ["B", "2b", 0, 0, 0.5], ["N", "4e", 0, 0, 0.3691]], "relaxed_in": "r²SCAN", "starting_structure": "a calculated one from the Materials Project"}, "values": {"net_doping_per_cm3": [1e+18, 1e+19, 1e+20, 1e+21], "seebeck_coefficient_microvolt_per_K": {"300 K": [762, 564, 366, 174], "600 K": [826, 628, 429, 232], "900 K": [858, 659, 461, 262]}, "seebeck_coefficient_with_scattering_by_density_of_states_microvolt_per_K": {"300 K": [723, 525, 329, 147], "600 K": [802, 604, 406, 211], "900 K": [843, 645, 446, 250]}, "seebeck_coefficient_by_axis_microvolt_per_K": {"a": {"300 K": [768, 569, 372, 180], "600 K": [830, 632, 433, 235], "900 K": [858, 660, 462, 262]}, "c": {"300 K": [751, 553, 355, 162], "600 K": [816, 618, 420, 223], "900 K": [856, 658, 460, 262]}}, "conductivity_over_relaxation_time_1e18_per_ohm_m_s": {"300 K": [0.01, 0.1, 1.0, 9.9], "600 K": [0.0089, 0.088, 0.88, 8.6], "900 K": [0.0076, 0.076, 0.76, 7.4]}, "conductivity_over_relaxation_time_by_axis_1e18_per_ohm_m_s": {"a": {"300 K": [0.01, 0.1, 1.0, 10], "600 K": [0.0092, 0.092, 0.92, 9.0], "900 K": [0.008, 0.08, 0.8, 7.8]}, "c": {"300 K": [0.01, 0.1, 1.0, 9.6], "600 K": [0.0081, 0.081, 0.81, 7.7], "900 K": [0.0068, 0.068, 0.68, 6.5]}}, "fermi_level_below_the_valence_band_top_eV": {"300 K": [-0.17, -0.11, -0.05, 0.02], "600 K": [-0.39, -0.27, -0.15, -0.02], "900 K": [-0.62, -0.45, -0.27, -0.08]}, "conductivity_mass_in_electron_masses": {"300 K": [2.7, 2.7, 2.8, 2.8], "600 K": [3.2, 3.2, 3.2, 3.3], "900 K": [3.7, 3.7, 3.7, 3.8]}, "seebeck_mass_in_electron_masses": {"300 K": [8.0, 8.0, 8.0, 7.7], "600 K": [6.6, 6.6, 6.5, 6.3], "900 K": [5.6, 5.6, 5.6, 5.4]}, "highest_power_factor_over_relaxation_time_1e10_W_per_m_K2_s": {"300 K": 30, "600 K": 46, "900 K": 51}, "doping_at_that_power_factor_per_cm3": {"300 K": 1e+21, "600 K": 1e+21, "900 K": 1e+21}, "seebeck_coefficient_at_that_power_factor_microvolt_per_K": {"300 K": 174, "600 K": 232, "900 K": 262}, "gap_of_these_bands_eV": 2.46}, "ground_state": {"method": "r²SCAN", "program": "dft", "energy_above_hull_meV_per_atom": 0, "magnetic_order": "none"}, "notes_on_the_results": {"notes": ["The bands have a gap of 2.46 eV, against a gap of 2.46 eV without spin–orbit coupling.", "Within 0.3 eV of their top, the valence bands have maxima at a point near k = (0.27, 0, 1) (4 valleys) and at the zone-boundary point k = (0, 0, 1) (one valley, 0.02 eV lower). Here k is in the reciprocal axes of the conventional cell. Valleys with a barrier of under 15 meV between them count as one.", "The highest power factor is sought among the dopings of 10¹⁷ to 10²¹ per cm³ that give the coefficient the carriers' own sign, and leave the Fermi level within 0.5 eV of the gap. At 300, 600 and 900 K it is still rising at one of those limits."]}, "run_times": {"this_property": ["r²SCAN+SOC single point with band energies, 2 runs (6 atoms, 128 k-points): 13 s (bands at 20 k-points) and 18 s (bands at 48 k-points) on 4 vCPUs (Intel Xeon).", "r²SCAN+SOC single point with band energies (6 atoms, 128 k-points, bands at 133 k-points): 8 s on 16 vCPUs (Intel Xeon).", "BoltzTraP2, band interpolation and Boltzmann transport (6 atoms, 3 bands, 161 irreducible k-points): 5 s on 4 vCPUs (AMD EPYC).", "BoltzTraP2, band interpolation and search for valleys (6 atoms, 3 bands, 161 irreducible k-points): 3 s on 4 vCPUs (AMD EPYC).", "Together these used 4.7 vCPU-minutes."]}}